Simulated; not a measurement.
{"formula": "BaF2", "space_group": "Fm-3m", "property": "relaxed structure and ground state", "method": {"name": "PBE", "program": "dft", "in_general": "The crystal is relaxed with density functional theory in a plane-wave PAW code, using PBE, a GGA functional, with spin. DFT starts from a learned potential's guess (PET-MAD or PET-OMat) where that lies near the starting structure, and from the starting structure too where the guess goes far. A few collinear magnetic orders are tried wherever a moment survives, and the relaxation keeps the starting symmetry unless such an order lowers it. All this is at 0 K, for perfectly ordered crystals, without zero-point energy, spin–orbit coupling, a Hubbard U or long-range dispersion forces."}, "structure": {"cell": {"a": 6.247}, "sites": [["Ba", "4a", 0, 0, 0], ["F", "8c", 0.25, 0.25, 0.25]], "relaxed_in": "PBE", "starting_structure": "a measured one from the Crystallography Open Database", "before_relaxation": {"space_group": "Fm-3m", "cell": {"a": 6.2}, "sites": [["Ba", "4a", 0, 0, 0], ["F", "8c", 0.25, 0.25, 0.25]]}}, "values": {"volume_Å3_per_atom": 20.31, "density_g_per_cm3": 4.78, "formation_energy_eV_per_atom": -3.892, "band_gap_eV": 6.73, "least_direct_gap_eV": 6.81, "magnetic_order": "none"}, "measured": ["Measured at an unlisted temperature: a = 6.200 Å (Wyckoff, Crystal Structures, volume 1, 1963; COD 9009004). The relaxed volume is 2.3% larger."], "notes_on_the_results": {"notes": ["Relaxed BaF₂: space group Fm-3m, 3 atoms in the primitive cell, 20.31 Å³ per atom, 4.78 g/cm³", "Neighbours: Ba has 8 F at 2.70 Å [BaF₈ cube]. F has 4 Ba at 2.70 Å.", "Formation energy: −3.892 eV per atom, from bcc Ba (space group Im-3m) and F₂ molecules.", "Magnetism: no moments survive from a start with parallel spins.", "Band gap (PBE): 6.73 eV, indirect, from a point near k = (0.46, 0.46, 0) to Γ. The least direct gap is 6.81 eV, at Γ. Here k is in the reciprocal axes of the conventional cell."]}, "run_times": {"this_calculation": ["PBE single point, 2 runs (3 atoms): 2 s (9×9×9 k-mesh) and 5 s (6×6×6 k-mesh, spin-polarised) on 4 vCPUs (Intel Xeon).", "PBE relaxation (3 atoms, 6×6×6 k-mesh, 5 steps): 9 s on 4 vCPUs (Intel Xeon).", "PBE single point with band energies, 2 runs (3 atoms, 5×5×5 k-mesh): 1 s (bands at 11 k-points) and 4 s (bands at 46 k-points) on 4 vCPUs (Intel Xeon).", "Together these used 84 vCPU-seconds."]}}